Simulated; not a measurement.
{"formula": "Zr4Fe3Rh", "space_group": "Pmmm", "property": "magnetic moments under pressure", "method": {"name": "r²SCAN, from cells of slightly less and more volume with the shape and atoms relaxed, at 0 K", "program": "dft", "known_error": "In our tests of r²SCAN on three strongly magnetic metals, the net moment's fall with pressure was within 12% of the measured one in two of them, but three times too small in YFe₂, and in 29 crystals whose d ln m/d ln V was 1 or more, another meta-GGA found no magnetic order in half, and typically differed by a factor of two in the rest."}, "notes": ["The remaining notes are on the crystal's structure and ground state.", "r²SCAN puts the magnetic metals Cr, Fe and Co too low in energy beside many of their compounds, so one that has been made can seem unstable, most of all where that element is among its competing phases.", "r²SCAN can give a metal moments that are too large, or that the real one lacks, and can choose the wrong order."], "caution": "Some of these results are doubtful; see the notes after them.", "values": {"log_moment_slope_with_log_volume": 3.6, "hydrostatic_bulk_modulus_GPa": 116}, "structure": {"cell": {"a": 3.219, "b": 4.592, "c": 9.113}, "sites": [["Zr", "1a", 0, 0, 0], ["Zr", "1c", 0, 0, 0.5], ["Zr", "2r", 0, 0.5, 0.2423], ["Fe", "1f", 0.5, 0.5, 0], ["Fe", "2s", 0.5, 0, 0.2524], ["Rh", "1h", 0.5, 0.5, 0.5]], "relaxed_in": "r²SCAN", "starting_structure": "a calculated one from the Alexandria database"}, "ground_state": {"method": "r²SCAN", "program": "dft", "energy_above_hull_meV_per_atom": 89, "magnetic_order": "ferrimagnetic", "kind_of_order_is_decided_in_this_method": false}, "notes_on_the_results": {"notes": ["With 2% less and more volume (steps of 0.02 in ln V), and the shape and atoms relaxed, in the same magnetic order, the pressure changes by +2.43 and −2.20 GPa, which is a bulk modulus of 116 GPa. Each 1% of volume changes a by 0.37%, b by 0.32% and c by 0.31%.", "The integral of the spin density's size, which is 1.15 μB per atom, changes by −7.38% when squeezed and by +7.01% when stretched, so d ln m/d ln V is 3.60. The net moment changes by −0.212 and +0.225 μB per formula unit.", "Its elastic constants give a hydrostatic bulk modulus of 107 GPa instead, so the modulus and any slopes are rough.", "The remaining notes are on the crystal's structure and ground state.", "The magnetic order is undecided, since the lowest states are too close to rank with confidence."]}, "run_times": {"this_property": ["r²SCAN relaxation in a fixed cell, 8 runs (8 atoms, 640 k-points, spin-polarised): from 20 s (1 step) to 59 s (3 steps) on 16 vCPUs, summing to 4.3 min."]}}